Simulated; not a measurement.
{"formula": "Mg2PtCu", "space_group": "P4/mmm", "property": "relaxed structure and formation energy", "method": {"name": "r²SCAN", "program": "our DFT code", "known_error": "On alloys and other crystals with few anions or none in our tests, it missed measured formation enthalpies by 0.05 eV per atom and volumes by 1.5% on average. Its competing phases and elements may have used any of our builds. Put on one zero, their energies agreed within 0.13 meV per atom in nine of ten, but about one magnetic run in fifty ended in another state."}, "notes": ["A learned potential took the relaxation's first steps, and DFT finished it. No distortion of lower symmetry was looked for, except any that an order of spins or orbitals brings, so the crystal may be unstable against one.", "The values with spin–orbit coupling rest on a further run, with no atom moved. All the others leave it out. In our tests on six compounds, our DFT code and VASP differed by 0.01 eV per atom on average in the coupling's effect on the formation energy.", "The hull is built from a list of measured and predicted phases of these elements, in the same method. Most of those were relaxed by a learned potential and then loosely by DFT, which in a few left the potential's cell as it was.", "In our tests the cohesive energies of 22 transition metals missed by 0.4 eV per atom on average, and a compound carries its elements' errors in proportion.", "The states at the Fermi level are averaged over about 0.1 eV.", "The formation energy is relative to hcp Mg, fcc Pt and fcc Cu."], "values": {"formation_energy_eV_per_atom": -0.497, "energy_above_hull_meV_per_atom": 62, "cohesive_energy_eV_per_atom": 3.75, "band_gap_eV": 0.0, "states_at_fermi_level_per_eV_per_atom": 0.33, "unenhanced_sommerfeld_coefficient_mJ_per_K2_per_mol_of_atoms": 0.79, "density_g_per_cm3": 8.31, "volume_Å3_per_atom": 15.34, "magnetic_order": "none", "formation_energy_with_spin_orbit_eV_per_atom": -0.476, "band_gap_with_spin_orbit_eV": 0.0, "states_at_fermi_level_with_spin_orbit_per_eV_per_atom": 0.34, "dimensions_of_bonding": 3, "is_polar": false, "nearest_neighbours_Å": {"Mg–Cu": 2.71, "Mg–Pt": 2.71}, "neighbours": {"Mg": "4 Pt at 2.71 Å, 4 Cu at 2.71 Å and 6 Mg (2 at 3.02 and 4 at 3.19 Å)", "Pt": "8 Mg at 2.71 Å, 2 Pt at 3.02 Å and 4 Cu at 3.19 Å", "Cu": "8 Mg at 2.71 Å, 2 Cu at 3.02 Å and 4 Pt at 3.19 Å"}, "lowest_mixture_of_other_formulas": [{"formula": "Mg2Pt", "space_group": "I4/mcm", "share_of_atoms": 0.5, "formation_energy_eV_per_atom": -0.739, "structure_is_from": "the Materials Project"}, {"formula": "Mg2PtCu3", "space_group": "R-3m", "share_of_atoms": 0.5, "formation_energy_eV_per_atom": -0.379, "structure_is_by_analogy": true}], "energy_above_that_mixture_meV_per_atom": 62}, "structure": {"cell": {"a": 4.51, "c": 3.018}, "sites": [["Mg", "2e", 0, 0.5, 0.5], ["Pt", "1a", 0, 0, 0], ["Cu", "1c", 0.5, 0.5, 0]], "relaxed_in": "r²SCAN", "before_relaxation": {"source": "a calculated one from the Alexandria database", "space_group": "Pmm2", "cell": {"a": 2.997, "b": 4.578, "c": 4.616}, "sites": [["Mg", "1a", 0, 0, 0], ["Mg", "1b", 0, 0.5, 0.448], ["Pt", "1c", 0.5, 0, 0.5061], ["Cu", "1d", 0.5, 0.5, 0.9363]]}}, "notes_on_the_results": {"notes": ["The crystal's relaxation began in space group Pmm2 with 4 atoms in the primitive cell, and ended within 0.03 Å of the higher symmetry of space group P4/mmm.", "Another structure of this formula, one built by analogy with a form of Mg₂PtAg, in space group Fm-3m, lies 34 meV per atom below the crystal. That structure has a formation energy of −0.530 eV per atom and 15.3 Å³ per atom, and is listed with 4 atoms in its primitive cell. On its own mesh of k-points, that structure's gap is zero in r²SCAN.", "No lower state came from starting with parallel spins."]}, "run_times": {"relaxation_and_ground_state": ["The learned potential PET-MAD, first guess at the structure, which DFT may not use (4 atoms): 11 s on 4 vCPUs (AMD EPYC).", "Our DFT code, r²SCAN single point, 4 runs (4 atoms): from 8 s (144 k-points, spin-polarised) to 24 s (504 k-points, spin-polarised, light settings) on 4 vCPUs (Intel Xeon), summing to 60 s.", "Our DFT code, r²SCAN relaxation (4 atoms, 576 k-points, 10 steps): 36 s on 4 vCPUs (Intel Xeon).", "Our DFT code, r²SCAN relaxation (4 atoms, 3,388 k-points, 10 steps): 64 s on 16 vCPUs (Intel Xeon).", "Our DFT code, r²SCAN single point with band energies (4 atoms, 648 k-points, bands at 570 k-points): 13 s on 4 vCPUs (Intel Xeon).", "Our DFT code, r²SCAN single point with density of states (4 atoms, 2,662 k-points): 51 s on 4 vCPUs (Intel Xeon).", "Our DFT code, r²SCAN+SOC single point with density of states (4 atoms, 2,662 k-points): 59 s on 16 vCPUs (Intel Xeon).", "Together these used 44 vCPU-minutes."]}}